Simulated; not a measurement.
{"formula": "K2TiF5", "space_group": "Pnma", "property": "surface energy and band edges", "of": {"face": "(0 0 1)", "termination": "K, with 2 F at 0.35 Å, K at 0.68 Å and 2 F at 1.45 Å beneath it as cut"}, "method": {"name": "r²SCAN+U (U = 1.4 eV on Ti) on a slab, with HSE06 for the band edges that are marked so", "program": "dft", "known_error": "Magnets with a gap are untested, and on ten faces of other crystals ionisation energies were on average 0.8 eV too low in r²SCAN and 0.4 eV off in HSE06, and up to 1.7 and 1.1 too low. No slab in those tests had a U."}, "notes": ["The slab was started in the crystal's magnetic order, and no other was tried at the face.", "The moments are sizes, for each element's outermost atoms, however deep those lie. Each is within a sphere whose radius is about 0.4 of its atom's shortest bond, so a change in that bond at the face changes the value by that alone.", "The cut breaks 26.6 K–F (2.75 to 3.05 Å) bonds per nm², for the two new faces together.", "The slab is bare and stoichiometric. A learned potential (PET-OMat) chose its cut and starting positions, from which r²SCAN+U relaxed it, with its middle held. A reconstruction may have been missed.", "The remaining notes are on the crystal's structure and ground state.", "In our tests on five chlorides and bromides, the gap in r²SCAN with a U was up to 1.5 eV too narrow. We have tested no fluoride, whose gap may be several eV too narrow.", "r²SCAN+U can choose the wrong magnetic order, or give one to a crystal that really has none.", "A U can give moments to a compound with one d electron that really has none, as it does the metal SrVO₃, and VO₂, whose ions really pair."], "caution": "Some of these results are doubtful; see the notes after them.", "values": {"surface_energy_J_per_m2": 0.26, "ionisation_energy_eV": 2.95, "electron_affinity_eV": 0.98, "ionisation_energy_hse06_eV": 3.62, "electron_affinity_hse06_eV": 0.37, "gap_at_face_eV": 1.97, "tensile_surface_stress_averaged_over_directions_N_per_m": 0.0, "outer_atoms_move_out_from_slab_middle_A": {"K": -0.2}, "moment_within_spheres_of_topmost_atoms_μB": {"Ti": 0.71}, "their_moment_within_spheres_in_the_crystal_μB": {"Ti": 0.7}}, "structure": {"cell": {"a": 5.969, "b": 7.561, "c": 10.755}, "sites": [["K", "4c", 0.0146, 0.25, 0.3598], ["K", "4c", 0.418, 0.25, 0.7963], ["Ti", "4a", 0, 0, 0], ["F", "4c", 0.1253, 0.25, 0.9893], ["F", "8d", 0.1239, 0.5285, 0.8283], ["F", "8d", 0.2175, 0.0668, 0.5692]], "relaxed_in": "r²SCAN+U (U = 1.4 eV on Ti)", "starting_structure": "a calculated one from the Materials Project", "slab": {"atoms": 64, "thickness_A": 21.5, "surface_cell": {"a": 5.97, "b": 7.56, "gamma": 90.0}}}, "ground_state": {"method": "r²SCAN+U", "program": "dft", "energy_above_hull_meV_per_atom": 10, "magnetic_order": "ferromagnetic", "kind_of_order_is_decided_in_this_method": false}, "notes_on_the_results": {"notes": ["Those differ slightly, which adds to the error of any difference between the runs, and can by itself fail a check.", "In HSE06 the crystal and the slab may have their open shells in different states, so its band edges are less sure.", "In the slab's middle, the orbitals that have a U started from the crystal's own filling. Near its faces they went on from a thinner slab's, which had started from that too. The free atoms were slightly shaken. Some or all of the outer Ti ions ended in another filling than the crystal's. The outer ions' other fillings weren't searched, and one may lie lower.", "The remaining notes are on the crystal's structure and ground state.", "The magnetic order is undecided, since the lowest states are too close to rank with confidence."]}, "run_times": {"this_property": ["The learned potential PET-OMat, first guess at the structure, which DFT may not use (32 atoms): 14 s on 4 vCPUs (AMD EPYC).", "The learned potential PET-OMat, screening and relaxations of candidate slabs, 4 runs: from 2.8 min (at most 96 atoms, 1 face) to 8.1 min (at most 200 atoms, 3 faces) on 16 vCPUs, summing to 21 min.", "r²SCAN+U relaxation in a fixed cell, 9 runs (spin-polarised): from 57 s (32 atoms, 32 k-points, 5 steps) to 11 min (96 atoms, 6 k-points, cell with vacuum, 6 steps) on 16 vCPUs, summing to 38 min.", "r²SCAN+U single point, 12 runs (spin-polarised): from 15 s (32 atoms, 32 k-points) to 3.5 min (64 atoms, 12 k-points, cell with vacuum) on 16 vCPUs, summing to 14 min.", "r²SCAN+U single point with band energies, 3 runs (spin-polarised, cell with vacuum): from 3.5 min (64 atoms, 12 k-points, bands at 29 k-points) to 7.8 min (96 atoms, 8 k-points, bands at 22 k-points) on 16 vCPUs (Intel Xeon), summing to 18 min.", "r²SCAN+U single point with band energies (32 atoms, 18 k-points, bands at 1 k-point, spin-polarised): 33 s on 4 vCPUs (Intel Xeon).", "HSE06 single point (32 atoms, 18 k-points, spin-polarised): 48 s on 16 vCPUs (AMD EPYC).", "HSE06 single point, 2 runs (spin-polarised, cell with vacuum): 30 min (32 atoms, 6 k-points) and 61 min (64 atoms, 2 k-points) on 16 vCPUs (Intel Xeon).", "HSE06 single point, unfinished (64 atoms, 6 k-points, spin-polarised, cell with vacuum): 6.7 h on 16 vCPUs (Intel Xeon).", "Together these used 156 vCPU-hours.", "These runs were for 3 cuts of its faces together."]}}